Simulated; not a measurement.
{"formula": "Yb2NpO6", "space_group": "P4_2/mnm", "property": "Bader charges", "method": {"name": "r²SCAN+U (U = 1 eV on Np), with Bader's analysis of the density", "program": "our DFT code", "known_error": "In our tests on over 100 crystals, our DFT code's and VASP's mean charges of an element differed by 0.01 e in the median, and by about 0.3 e at most, in perchlorates, where our DFT code's match a calculation with all the electrons."}, "notes": ["A Bader charge is not an oxidation state: in a salt it's usually smaller, and in an alloy it also counts how the atoms share the space.", "Our own script averages the atoms' charges, and gives any maximum of the density on a bond between two like atoms of a non-metal or metalloid to those atoms.", "The values leave out spin–orbit coupling.", "The remaining notes are on the crystal's structure and ground state.", "r²SCAN binds trivalent Yb too weakly, by about 0.6 eV for each Yb atom beyond its usual error, and divalent YbCl₂ by 0.4, in our tests against measurement. It also puts Yb's filled 4f levels too high, which narrows the gap of a compound of divalent Yb or closes it.", "The ground state's moments on neptunium are the spins alone, without the orbital moments that spin–orbit coupling brings. The real moments on neptunium, and their order, may be quite different, or they may vanish.", "Beside the open 4f shell of trivalent Ce, Eu or Yb, the gap in r²SCAN+U usually opens at the 4f levels, and was 4 to 8 times too narrow in our tests on five oxides.", "With spin–orbit coupling a gap in r²SCAN+U is usually too narrow, so it needn't be nearer the real one than the gap without.", "r²SCAN+U can choose the wrong magnetic order, or give one to a crystal that really has none."], "caution": "The crystal's structure or ground state is in some doubt; see the notes after the results.", "structure": {"cell": {"a": 5.001, "c": 10.181}, "sites": [["Yb", "4e", 0, 0, 0.3342], ["Np", "2a", 0, 0, 0], ["O", "4f", 0.2953, 0.2953, 0], ["O", "8j", 0.3143, 0.3143, 0.3431]], "relaxed_in": "r²SCAN+U (U = 1 eV on Np)", "starting_structure": "a guess, made by putting other elements into another crystal's structure, and relaxing or resizing it with learned potentials"}, "values": {"mean_charges_e": {"Yb": 2.19, "Np": 2.86, "O": -1.21}, "mean_basin_volumes_Å3": {"Yb": 12.4, "Np": 14.1, "O": 14.7}}, "ground_state": {"method": "r²SCAN+U", "program": "our DFT code", "energy_above_hull_meV_per_atom": 6, "magnetic_order": "ferrimagnetic", "kind_of_order_is_decided_in_this_method": false}, "notes_on_the_results": {"notes": ["The remaining notes are on the crystal's structure and ground state.", "The magnetic order is undecided, since the lowest states are too close to rank with confidence.", "The gap depends on the order: in r²SCAN+U and on the same k-points, another state, with opposed spins and no net moment, has a gap that is 0.07 eV wider."]}, "run_times": {"this_property": ["Our DFT code, r²SCAN+U single point with Bader charges (18 atoms, 144 k-points, spin-polarised): 2.9 min on 4 vCPUs (AMD EPYC)."]}}